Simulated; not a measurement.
{"formula": "MgCrO4", "space_group": "Cmcm", "property": "point defect", "of": {"defect": "O vacancy", "site": ["O", "8f", 0, 0.2467, 0.0438]}, "method": {"name": "DD-RSH-CAM supercell at one k-point, with the atoms held where r²SCAN left them after a search in PBEsol, and corrected for its size", "program": "VASP 6.6.1, with our DFT code for the band gap and the permittivities, and pydefect 0.10.1 for the correction", "known_error": "Seven anion vacancies' levels were 0.2 eV from measured ones on average."}, "notes": ["VASP then ran DD-RSH-CAM on three of the defect's structures and on the perfect cell, with the atoms held. Those are the states that were stable in r²SCAN or might become so, and the hybrid hasn't tested any other charge. The valence-band top is the perfect cell's highest level, moved by r²SCAN's step from its k-point to the true top, and the gap of 5.6 eV is DD-RSH-CAM's by our DFT code. DD-RSH-CAM's share of exact exchange falls from 100% at short range to 29% at long range, which is the inverse of the crystal's electronic permittivity, and is half way between at 0.3 Å. Where a band edge is made of d levels whose shell isn't full, DD-RSH-CAM's gap can be far too wide: by 1 to 3 eV in the monoxides from MnO to NiO (Liu et al., 2020, J. Phys.: Condens. Matter 32, 015502). In our tests it is 0.7 eV too wide in TiO₂, whose shell is empty, and in LiCoO₂, whose cobalt has no moment, it is 6.5 eV where HSE06 gives 4.2.", "The remaining notes are on the crystal's structure and ground state.", "In a chromate or an alkali metal's vanadate, the gap in r²SCAN can be too wide, as four were by 15 to 23% in our tests."], "caution": "Some of these results are doubtful; see the notes after them.", "structure": {"cell": {"a": 5.485, "b": 8.314, "c": 6.345}, "sites": [["Mg", "4a", 0, 0, 0], ["Cr", "4c", 0, 0.3587, 0.25], ["O", "8f", 0, 0.2467, 0.0438], ["O", "8g", 0.2479, 0.973, 0.25]], "relaxed_in": "r²SCAN", "starting_structure": "a calculated one from the Materials Project"}, "values": {"host_band_gap_eV": 5.64, "stable_charges": [2, 1, 0], "further_charges_may_be_stable": true, "transition_levels": [{"charges": "+2/+1", "above_valence_band_eV": 1.42, "below_conduction_band_eV": 4.22}, {"charges": "+1/0", "above_valence_band_eV": 3.78, "below_conduction_band_eV": 1.86}]}, "ground_state": {"method": "r²SCAN", "program": "our DFT code", "energy_above_hull_meV_per_atom": 0, "magnetic_order": "none"}, "notes_on_the_results": {"notes": ["Charges from +2 to 0 were calculated, in a supercell of 96 atoms whose images lie 11.0 Å apart. There, at one mean-value k-point, away from Γ, VASP relaxed seven defect structures with PBEsol, and then, with r²SCAN, the best at each charge that the defect held. A relaxation stops, often at its first step in the second functional, once it is predicted to gain under 4 meV more in the first or 8 meV in the second, and that gain is counted. One that runs out of steps may have up to 50 meV left. The size correction (after Kumagai and Oba) uses a static permittivity of 5.9 to 9.6 by axis. Of two sites it is on the one that is lowest at a charge of +2, by 2.14 eV in PBEsol. Its other charges were started only there, and on another site its levels may differ.", "As the Fermi level rises through the gap, the defect's charge goes from +2 to +1, then 0. (+2/+1) lies 1.42 eV above the valence-band top and 4.22 eV below the conduction-band bottom. (+1/0) lies 3.78 eV above the valence-band top and 1.86 eV below the conduction-band bottom. No negative state was found to be stable in the gap.", "Counting from the valence-band top, the study from r²SCAN's energies, in HSE06's gap of 3.8 eV, has (+2/+1) at 1.71 eV; (+1/0) at 2.78 eV. That puts (+2/+1) 2.08 eV and (+1/0) 1.00 eV below HSE06's conduction-band bottom.", "At a charge of +2, one O atom nearby moves 2.3 Å, into the empty site (so that the vacancy is then on that atom's site), and then has 1 Cr at 1.58 Å. At a charge of +1, with one unpaired electron and 70% of the atoms' spin on one Cr, one O atom nearby moves 2.3 Å, into the empty site (so that the vacancy is then on that atom's site), and then has 1 Cr at 1.59 Å. At a charge of 0, its nearest Cr (at first 1.61 Å away) moves about 0.25 Å outwards.", "At a charge of +2, DD-RSH-CAM leaves a force of 2.7 eV/Å, net of any in the perfect cell, on an atom, so that state might gain up to some tenths of an eV by relaxing.", "No run was made at a negative charge, since the search stops where PBEsol shows no level of the defect's own for more electrons, so such a state isn't ruled out.", "At a charge of +2 and +1 the vacancy has moved from the site that is named to a neighbouring one, which may be of another kind. Only the nearest neighbours are listed, so longer bonds may be left out."]}, "run_times": {"this_property": ["Our DFT code, r²SCAN DFPT permittivity and Born charges with their ground state (12 atoms, 128 k-points, further k-points of its own for the field's response): 18 s on 4 vCPUs (Intel Xeon Platinum 8375C).", "Our DFT code, RPA@r²SCAN dielectric matrix at one q-point with its ground state (12 atoms, 4 k-points, 1,298 empty bands, 150 eV screening cutoff): 16 s on 16 vCPUs (AMD EPYC).", "Our DFT code, DD-RSH-CAM single point (12 atoms, 84 k-points): 18 s on 16 vCPUs (AMD EPYC 9R45).", "Our DFT code, DD-RSH-CAM's screened stand-in single point with band energies (12 atoms, 84 k-points, bands at 1 k-point): 48 s on 16 vCPUs (Intel Xeon 6975P-C).", "Our DFT code, r²SCAN single point (12 atoms, 60 k-points): 5 s on 4 vCPUs (AMD EPYC).", "Our DFT code, HSE06 single point with band energies (12 atoms, 84 k-points, bands at 1 k-point): 33 s on 16 vCPUs (AMD EPYC).", "Our DFT code, r²SCAN single point with band energies (12 atoms, 180 k-points, bands at 4 k-points): 7 s on 4 vCPUs (AMD EPYC).", "Our DFT code, r²SCAN DFPT Γ-point phonons, permittivity and Born charges with their ground state (12 atoms, 128 k-points, further k-points of its own for the field's response): 27 s on 16 vCPUs (AMD EPYC).", "pydefect, finite-size charge corrections, 9 runs: 2 to 3 s each on 4 vCPUs, summing to 22 s.", "Its runs, timed or not, include those on the perfect crystal, and the semilocal search for the defect's structures."]}}